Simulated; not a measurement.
{"formula": "Be2Si2AsP3", "space_group": "C2", "property": "orbital make-up of the electronic states", "method": {"name": "r²SCAN, with Löwdin's projections of the states", "program": "our DFT code", "known_error": "In our tests on 61 crystals, our DFT code and VASP agreed within 0.05 eV on a centre and 1 point on a share nine times in ten, but another choice of orbitals often changes a share by 10 to 60% of itself, and typically moves a centre by 0.1 eV, or by 0.3 for an early metal's d and 0.7 for a metal's p."}, "notes": ["Our DFT code projects the states on free atoms' orbitals, made orthogonal by Löwdin's method, and our own script averages over energy, so counts and shares are approximate.", "A shell's centre is the mean energy of the middle 80% of its filled states, over all its element's atoms, and its marks are the means around their 10% and 90% points. Its count includes its share of the bonds, so a formally empty shell has one too.", "Energies are from the valence-band top, and states are counted down to −17 eV. A shell may have gaps between its marks, so its centre is a mean and needn't be a level. Weight in a distant band can pull a mark far out, and the centre too.", "The shares of the highest filled and the lowest empty state are means over any states that are degenerate with them. Those within 0.3 eV can differ, since a flatter band nearby can outweigh that state.", "The remaining notes are on the crystal's structure and ground state.", "The gap in r²SCAN is typically 20 to 30% too narrow, by our tests."], "caution": "Some of these results are doubtful; see the notes after them.", "values": {"filled_shells": {"Si 3p": {"electrons_per_atom": 2.4, "centre_eV": null, "lower_mark_eV": null, "upper_mark_eV": -1.8}, "As 4s": {"electrons_per_atom": 1.4, "centre_eV": -11.0, "lower_mark_eV": -12.9, "upper_mark_eV": -5.9}, "As 4p": {"electrons_per_atom": 3.6, "centre_eV": -3.0, "lower_mark_eV": -6.5, "upper_mark_eV": -0.9}, "P 3p": {"electrons_per_atom": 3.7, "centre_eV": -3.35, "lower_mark_eV": -6.7, "upper_mark_eV": -1.1}}, "shares_within_0.3_eV_of_the_valence_band_top_percent": {"P 3p": 55, "As 4p": 22, "Si 3p": 7, "the rest": 16}, "shares_within_0.3_eV_of_the_conduction_band_bottom_percent": {"Si 3p": 30, "As 4s": 9, "P 3p": 7, "As 4p": 3, "the rest": 51}, "shares_of_the_highest_filled_state_percent": {"P 3p": 52, "As 4p": 28, "Si 3p": 5, "the rest": 15}, "shares_of_the_lowest_empty_state_percent": {"Si 3p": 31, "As 4s": 14, "P 3p": 4, "As 4p": 1, "the rest": 50}}, "structure": {"cell": {"a": 11.519, "b": 5.168, "c": 5.173, "beta": 116.53}, "sites": [["Be", "4c", 0.128, 0, 0.8702], ["Si", "4c", 0.1268, 0.4868, 0.3824], ["As", "2a", 0, 0.761, 0], ["P", "2b", 0, 0.2283, 0.5], ["P", "4c", 0.25, 0.2424, 0.2379]], "relaxed_in": "r²SCAN", "starting_structure": "a calculated one from the Open Quantum Materials Database"}, "ground_state": {"method": "r²SCAN", "program": "our DFT code", "energy_above_hull_meV_per_atom": 4, "magnetic_order": "none"}, "notes_on_the_results": {"notes": ["Part of Si 3p lies far down, among the s bands, which pull its lower mark down to −11.2 eV, and can pull its centre too, which comes out at −4.99 eV, so neither is given as a value.", "The rest of the states lies in shells that aren't named, such as most elements' outer s, or in no orbital, as between the atoms. At the conduction-band bottom it is so large that the named shells are a poor description."]}, "run_times": {"this_property": ["Our DFT code, r²SCAN single point with density of states (8 atoms, 6×6×6 k-mesh, 12×12×12 k-mesh for the density of states): 31 s on 16 vCPUs (AMD EPYC)."]}}